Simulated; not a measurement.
{"formula": "La5Ir2Ge", "space_group": "I4/mcm", "property": "relaxed structure and formation energy", "method": {"name": "r²SCAN", "program": "dft", "known_error": "On alloys and other crystals with few anions or none in our tests, it missed measured formation enthalpies by 0.05 eV per atom and volumes by 1.5% on average. Its competing phases and elements may have used any of our builds. Put on one zero, their energies agreed within 0.13 meV per atom in nine of ten, but about one magnetic run in fifty ended in another state."}, "notes": ["A learned potential took the relaxation's first steps, and DFT finished it. No distortion of lower symmetry was looked for, except any that an order of spins or orbitals brings, so the crystal may be unstable against one.", "The values with spin–orbit coupling rest on a further run, with no atom moved. All the others leave it out.", "The hull is built from a list of measured and predicted phases of these elements, in the same method. Most of those were relaxed by a learned potential and then loosely by DFT, which in a few left the potential's cell as it was.", "In our tests the cohesive energies of 22 transition metals missed by 0.4 eV per atom on average, and a compound carries its elements' errors in proportion.", "The states at the Fermi level are averaged over about 0.1 eV.", "A label such as La1 counts that element's sites, in the structure's order.", "The formation energy is relative to double hcp La, fcc Ir and diamond Ge.", "Our list of phases has no other structure of this formula, so none was compared."], "values": {"formation_energy_eV_per_atom": -0.767, "energy_above_hull_meV_per_atom": 27, "cohesive_energy_eV_per_atom": 5.49, "band_gap_eV": 0.0, "states_at_fermi_level_per_eV_per_atom": 0.84, "unenhanced_sommerfeld_coefficient_mJ_per_K2_per_mol_of_atoms": 1.97, "density_g_per_cm3": 8.66, "volume_Å3_per_atom": 27.61, "magnetic_order": "none", "formation_energy_with_spin_orbit_eV_per_atom": -0.759, "band_gap_with_spin_orbit_eV": 0.0, "states_at_fermi_level_with_spin_orbit_per_eV_per_atom": 0.85, "dimensions_of_bonding": 3, "is_polar": false, "nearest_neighbours_Å": {"La–Ir": 2.95, "La–Ge": 3.38}, "neighbours": {"La1": "4 Ir at 3.12 Å, 2 Ge at 3.41 Å and 8 La at 3.55 Å", "La2": "3 Ir (1 at 2.95 and 2 at 3.08 Å), 2 Ge at 3.38 Å and 7 La at 3.55 to 4.03 Å", "Ir": "8 La (2 at 2.95, 4 at 3.08 and 2 at 3.12 Å) and 1 Ir at 3.13 Å", "Ge": "10 La (8 at 3.38 and 2 at 3.41 Å)"}, "lowest_mixture_of_other_formulas": [{"formula": "La5Ir3", "space_group": "P4/ncc", "share_of_atoms": 0.5, "formation_energy_eV_per_atom": -0.729, "structure_is_from": "the Materials Project"}, {"formula": "La5IrGe2", "space_group": "Pnma", "share_of_atoms": 0.5, "formation_energy_eV_per_atom": -0.861, "structure_is_by_analogy": true}], "energy_above_that_mixture_meV_per_atom": 27}, "structure": {"cell": {"a": 8.053, "c": 13.623}, "sites": [["La", "4c", 0, 0, 0], ["La", "16l", 0.1634, 0.6634, 0.1382], ["Ir", "8h", 0.3624, 0.8624, 0], ["Ge", "4a", 0, 0, 0.25]], "relaxed_in": "r²SCAN", "before_relaxation": {"source": "a calculated one from the Alexandria database", "space_group": "I4/mcm", "cell": {"a": 8.063, "c": 13.659}, "sites": [["La", "4c", 0, 0, 0], ["La", "16l", 0.1637, 0.6637, 0.1387], ["Ir", "8h", 0.3635, 0.8635, 0], ["Ge", "4a", 0, 0, 0.25]]}}, "notes_on_the_results": {"notes": ["The relaxed crystal is itself among the listed phases, one from Alexandria.", "No lower state came from starting with parallel or opposed spins."]}, "run_times": {"relaxation_and_ground_state": ["The learned potential PET-MAD, first guess at the structure, which DFT may not use (16 atoms): 15 s on 4 vCPUs (AMD EPYC).", "r²SCAN single point, 11 runs (16 atoms): from 21 s (75 k-points, light settings) to 87 s (75 k-points, spin-polarised, light settings) on 4 vCPUs (AMD EPYC), summing to 9.4 min.", "r²SCAN single point, 6 runs (16 atoms, 75 k-points, spin-polarised, light settings): 13 to 31 s each on 16 vCPUs (AMD EPYC), summing to 2.2 min.", "r²SCAN relaxation (16 atoms, 5×5×5 k-mesh, 5 steps): 15 s on 16 vCPUs (AMD EPYC).", "r²SCAN single point with band energies (16 atoms, 5×5×5 k-mesh, bands at 59 k-points): 24 s on 16 vCPUs (AMD EPYC).", "r²SCAN single point with density of states (16 atoms, 75 k-points, 600-point k-mesh for the density of states): 18 s on 16 vCPUs (AMD EPYC).", "r²SCAN+SOC single point with density of states (16 atoms, 75 k-points, 600-point k-mesh for the density of states): 82 s on 16 vCPUs (AMD EPYC).", "Together these used 1.8 vCPU-hours."]}}